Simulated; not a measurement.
{"formula": "BaSnO3", "space_group": "Pnma", "property": "band gap under pressure", "method": {"name": "r²SCAN, from cells of slightly less and more volume with the shape and atoms relaxed, at 0 K", "program": "dft", "known_error": "In our tests of r²SCAN on nine mostly stiff crystals without moments, the gap's dE/d ln V was on average 1.0 eV from the measured one and its dE/dP 7 meV per GPa, though a soft crystal's error per GPa can be many times that."}, "notes": ["The slopes leave out spin–orbit coupling, which can change them.", "The remaining notes are on the crystal's structure and ground state.", "The gap in r²SCAN is typically 20 to 30% too narrow, by our tests."], "values": {"gap_slope_with_pressure_meV_per_GPa": 23.0, "gap_slope_with_log_volume_eV": -1.31, "least_direct_gap_slope_with_log_volume_eV": -1.54, "hydrostatic_bulk_modulus_GPa": 56.7}, "measured": ["Measured on BaSnO3 (cubic, Pm-3m): bulk modulus 145.87 GPa (ceramic, 298 K, about 95% dense, derived from measured E and G).", "Measured on BaSnO3 (cubic perovskite, Pm-3m): bulk modulus 176 GPa (powder, 300 K, high-pressure synchrotron x-ray diffraction).", "Measured on BaSnO3 (cubic, Pm-3m): bulk modulus 146 GPa (ceramic)."], "structure": {"cell": {"a": 13.733, "b": 4.203, "c": 6.334}, "sites": [["Ba", "4c", 0.1388, 0.25, 0.0874], ["Sn", "4c", 0.4144, 0.25, 0.0698], ["O", "4c", 0.057, 0.25, 0.5278], ["O", "4c", 0.3081, 0.25, 0.869], ["O", "4c", 0.4193, 0.25, 0.3737]], "relaxed_in": "r²SCAN", "starting_structure": "a calculated one from the Alexandria database"}, "ground_state": {"method": "r²SCAN", "program": "dft", "energy_above_hull_meV_per_atom": 174, "band_gap_eV": 2.92, "band_gap_with_spin_orbit_eV": 2.91, "magnetic_order": "none"}, "notes_on_the_results": {"notes": ["With 2% less and more volume (steps of 0.02 in ln V), and the shape and atoms relaxed, the pressure changes by +1.22 and −1.05 GPa, which is a bulk modulus of 56.7 GPa. Each 1% of volume changes a by 0.64%, b by 0.12% and c by 0.24%.", "The r²SCAN gap changes by +26 meV when squeezed and by −27 meV when stretched, so dE/d ln V is −1.31 eV and dE/dP is 23.0 meV per GPa.", "The least direct gap changes by +31 meV when squeezed and by −31 meV when stretched, so its dE/d ln V is −1.54 eV and its dE/dP is 27.1 meV per GPa.", "The remaining notes are on the crystal's structure and ground state.", "The crystal lies 174 meV per atom above another structure of this formula, a measured one (COD 1538370) in space group Pm-3m."]}, "run_times": {"this_property": ["r²SCAN relaxation in a fixed cell, 8 runs (20 atoms, 112 k-points): from 26 s to 40 s (both of those: 4 steps) on 16 vCPUs (Intel Xeon), summing to 4.3 min.", "r²SCAN single point with band energies, 3 runs (20 atoms, 24 k-points, bands at 41 k-points): 10 to 14 s each on 16 vCPUs (Intel Xeon), summing to 35 s.", "Together these used 78 vCPU-minutes."]}}